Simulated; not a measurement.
{"material": "amorphous SiO₂/largely crystalline HfO₂ with an oxide layer of 50% Dy and 50% Nb", "family": "dipole layers between amorphous silica and largely crystalline hafnia", "design": {"dopant": "Dy", "codopant": "Nb", "share": 50}, "added_cations_1e14_per_cm2": {"Dy": 3.63, "Nb": 3.63}, "method": "Learned potentials made this structure. NEP89 quenched the two films, and PET-MAD relaxed them, and then, with every mass set to 25 u, melted the middle of the stack at 5000 K, held it at 3200 K for 4.5 ps, cooled it to 1400 K in 9 ps and then to 100 K, and relaxed it. r²SCAN in our DFT code at 500 eV (PAW, Γ point, dipole correction) then relaxed it for up to 12 steps, towards 0.12 eV/Å. Atoms tagged 0 stayed where the potentials put them, and those tagged 2 moved as one body. The undoped stacks' and crystalline oxides' values were calculated beforehand in our DFT code, with the same PAW files. A threshold shift is the vacuum step of a blank, which is the same stack with a layer of HfO₂, less this stack's. The learned potential is poor for open 4f shells, so it melted Y in place of Dy, and only the DFT relaxation tells the two apart. There Dy is trivalent, with its 4f electrons held in the core, so their levels are left out of the gap.", "check_against_measurements": "This method missed its check: for six elements, differences between mean shifts were 0.32 V off, where 0.25 was allowed and predicting no change gives 0.44. That supports a large change's direction, and not its size. The other quantities are unchecked. Measured with Dy alone, in other stacks: about −0.25 V from a 1 nm cap, of which an unknown share reached the interface (Van Elshocht et al., Journal of Vacuum Science and Technology B 27, 209, 2009). No measured shift was compared for Nb.", "limits": "There is no silicon channel, gate metal or fixed charge, and the layer was put at the interface by hand. The potentials have no explicit long-range electrostatics. PET-MAD's energies favour large dipoles more than r²SCAN's do, so it probably exaggerates differences between layers. The slab's free faces can set its gap. The melt's height is fixed by an assumed volume for each oxide, which the added thickness mostly repeats.", "note": "This is one small glass. Its step scatters from glass to glass by 0.6 to 1.2 V, depending on the layer, so only the mean of many is a prediction. A state's shares are as our DFT code divides it among the atoms, and another division would give other shares.", "caution": "Some of these results are doubtful; see the notes after them.", "zero_of_the_shifts": "The blank only adds HfO₂ to HfO₂, which should shift nothing, yet its vacuum step lies 0.26 ± 0.05 V from that of the stack with no layer, for an unknown cause. So the zero of these shifts is unsure by about that much, and those from the blank were mostly more negative than the measured ones.", "threshold_shift_of_all_cells_V": {"mean": -0.308, "standard_error": 0.074, "cells": 126, "mean_from_the_stack_with_no_layer": -0.041}, "r2SCAN": {"vacuum_step_hafnia_less_silica_eV": -1.264, "slab_gap_eV": 3.678, "highest_filled_state_shares": {"O": 0.95, "Si": 0.02, "Hf": 0.01, "Dy": 0.01, "Nb": 0.01}, "lowest_empty_state_shares": {"O": 0.3, "Si": 0.01, "Hf": 0.02, "Dy": 0.02, "Nb": 0.66}, "threshold_shift_V": -0.229, "largest_force_left_eV_per_angstrom": 0.061, "dopants": {"Dy": {"effective_coordination_number": 5.24, "oxygen_bond_angstrom": 2.264, "share_of_its_oxygens_on_Si": 0.3, "share_of_its_oxygens_on_Hf": 0.45}, "Nb": {"effective_coordination_number": 4.33, "oxygen_bond_angstrom": 1.903, "share_of_its_oxygens_on_Si": 0.11, "share_of_its_oxygens_on_Hf": 0.56}}, "Si_O_Si_bridges": 45, "oxygens_on_one_Si": 6, "O_O_bonds": 0}, "HSE06_on_that_structure": {"vacuum_step_hafnia_less_silica_eV": -1.376, "slab_gap_eV": 4.829}, "structure_from_the_learned_potentials": {"cell_angstrom": [10.5, 10.5, 30.0], "elements": "O Si Si O O Si Si O O Si O O Si O O O O O Si O O O O O O O O O Si O O Si O O O Si Si O O O Si O O O Si O O Si O O Si Si Si O Si O O O O Si O O Si Si Si O Si Si O O O O Hf Hf O Hf Hf O O O Hf Hf O O O O O O O O O O Hf O O O Hf Hf Hf O O O O O O Hf O Hf O O O O O O O O O Hf Hf Hf O O O Hf O O O Hf O O Hf Hf Hf O O Hf O O Hf O O Hf O Hf O O Dy Dy O O O Nb Nb O Dy O O O O Nb O Dy O Nb O O O O", "tags": "100010111110100100110000101010101110111100001000010111000110101000100110121112112212122212122221121221112221121211222221211111121211212222111122111111111111111111111111", "positions_angstrom": [[10.322, 0.269, 10.048], [2.773, 7.508, 6.311], [5.548, 6.995, 7.116], [3.584, 1.217, 8.056], [1.286, 2.081, 9.042], [3.217, 6.475, 8.822], [9.968, 4.711, 10.767], [6.398, 4.584, 12.978], [3.05, 0.643, 10.566], [3.937, 10.47, 11.779], [8.837, 2.321, 9.32], [2.497, 7.604, 7.911], [10.353, 1.911, 9.824], [8.548, 8.969, 6.154], [0.393, 4.509, 6.89], [10.122, 8.066, 12.77], [6.854, 7.806, 7.628], [10.115, 5.268, 9.253], [2.845, 1.729, 9.404], [4.202, 8.922, 11.324], [9.142, 8.653, 8.724], [6.147, 5.694, 6.354], [2.276, 0.732, 5.924], [8.913, 0.657, 7.691], [8.929, 3.962, 13.662], [10.33, 0.14, 5.546], [0.023, 3.144, 10.97], [8.212, 4.478, 7.597], [9.681, 9.212, 13.869], [4.796, 1.503, 5.774], [0.259, 5.882, 11.596], [2.027, 4.667, 6.844], [3.059, 6.687, 10.38], [8.983, 8.118, 14.961], [3.615, 3.079, 9.823], [0.05, 9.358, 9.144], [5.117, 3.635, 9.716], [3.156, 0.05, 13.134], [5.413, 0.677, 11.93], [2.103, 7.659, 12.43], [6.69, 4.342, 7.054], [7.545, 0.778, 5.43], [4.416, 7.71, 6.159], [2.776, 3.269, 6.434], [6.664, 1.378, 11.245], [5.593, 3.934, 8.197], [2.401, 5.958, 5.876], [9.656, 5.201, 7.706], [9.346, 6.672, 7.095], [7.643, 2.228, 12.293], [8.824, 0.057, 6.159], [4.953, 5.046, 12.354], [0.669, 7.486, 11.681], [0.655, 8.297, 10.249], [1.202, 10.078, 6.251], [2.55, 5.073, 8.332], [4.798, 6.534, 8.476], [8.692, 10.311, 13.276], [5.14, 4.867, 10.747], [6.364, 1.635, 6.187], [6.177, 2.562, 10.257], [6.475, 1.238, 7.769], [7.796, 3.891, 12.52], [3.366, 1.736, 6.541], [7.773, 1.135, 8.753], [0.888, 9.844, 7.842], [3.544, 7.509, 11.701], [8.456, 7.984, 7.419], [6.737, 3.186, 5.942], [3.854, 9.133, 15.95], [7.372, 0.382, 10.145], [1.851, 8.677, 5.658], [4.599, 3.291, 20.431], [4.561, 2.231, 24.144], [9.7, 2.05, 20.632], [8.086, 3.291, 20.422], [1.125, 8.466, 20.44], [2.81, 1.082, 24.568], [6.637, 7.754, 16.774], [6.137, 9.904, 20.931], [2.808, 10.148, 23.041], [6.314, 10.147, 23.039], [1.166, 7.088, 18.876], [4.561, 3.484, 22.562], [4.461, 9.819, 18.934], [6.313, 8.774, 24.509], [9.811, 8.773, 24.52], [8.072, 8.736, 22.557], [4.616, 6.626, 12.542], [2.809, 6.335, 24.569], [6.121, 10.44, 17.23], [4.561, 0.759, 22.753], [9.808, 4.893, 23.045], [8.06, 6.012, 22.749], [6.312, 1.082, 24.567], [2.825, 9.852, 20.9], [8.067, 8.406, 20.506], [4.56, 7.481, 24.141], [2.777, 5.856, 19.231], [1.053, 8.735, 22.557], [8.063, 3.486, 22.56], [9.902, 9.836, 20.884], [9.496, 9.653, 17.355], [6.399, 2.116, 20.623], [1.06, 0.762, 22.752], [2.807, 4.895, 23.047], [4.559, 6.009, 22.754], [0.977, 3.198, 20.407], [6.287, 4.63, 20.801], [6.312, 3.523, 24.515], [1.096, 4.604, 18.941], [8.063, 0.762, 22.749], [4.684, 1.93, 18.829], [2.885, 7.274, 20.698], [1.06, 3.484, 22.565], [2.806, 8.774, 24.509], [6.311, 6.334, 24.568], [8.063, 2.229, 24.143], [6.311, 4.896, 23.044], [4.231, 2.817, 16.919], [4.562, 8.734, 22.557], [3.741, 4.218, 13.043], [4.421, 7.29, 18.523], [6.289, 0.6, 19.251], [2.946, 1.192, 17.172], [9.801, 4.63, 20.842], [9.844, 7.306, 20.616], [8.062, 7.481, 24.14], [4.382, 4.535, 18.772], [9.806, 3.521, 24.519], [9.846, 0.472, 19.178], [2.68, 0.714, 19.106], [1.057, 7.482, 24.142], [2.852, 4.651, 20.892], [9.808, 6.33, 24.57], [9.811, 10.143, 23.043], [9.81, 1.078, 24.57], [1.058, 6.01, 22.754], [4.529, 8.47, 20.486], [8.221, 7.245, 18.743], [8.189, 4.539, 18.774], [9.932, 5.936, 19.072], [2.81, 3.524, 24.52], [1.06, 2.228, 24.147], [8.406, 1.706, 15.774], [2.799, 2.153, 20.55], [2.472, 0.387, 15.059], [6.298, 5.892, 18.857], [8.116, 1.892, 18.603], [3.02, 4.283, 16.326], [1.291, 2.356, 14.401], [8.639, 8.149, 16.896], [2.553, 3.765, 14.524], [0.902, 1.815, 18.871], [9.59, 1.642, 13.982], [7.971, 9.936, 19.257], [9.81, 6.664, 16.948], [1.318, 5.169, 14.424], [1.125, 9.844, 18.964], [5.097, 8.889, 17.196], [0.361, 10.131, 14.542], [9.854, 5.688, 14.841], [8.397, 4.667, 11.216], [8.023, 3.028, 16.955], [9.244, 4.222, 16.329], [3.908, 2.274, 15.046], [6.286, 7.385, 20.483], [6.217, 3.508, 16.784]]}, "structure_after_r2SCAN": {"cell_angstrom": [10.5, 10.5, 30.0], "elements": "O Si Si O O Si Si O O Si O O Si O O O O O Si O O O O O O O O O Si O O Si O O O Si Si O O O Si O O O Si O O Si O O Si Si Si O Si O O O O Si O O Si Si Si O Si Si O O O O Hf Hf O Hf Hf O O O Hf Hf O O O O O O O O O O Hf O O O Hf Hf Hf O O O O O O Hf O Hf O O O O O O O O O Hf Hf Hf O O O Hf O O O Hf O O Hf Hf Hf O O Hf O O Hf O O Hf O Hf O O Dy Dy O O O Nb Nb O Dy O O O O Nb O Dy O Nb O O O O", "tags": "100010111110100100110000101010101110111100001000010111000110101000100110121112112212122212122221121221112221121211222221211111121211212222111122111111111111111111111111", "positions_angstrom": [[10.318, 0.265, 10.053], [2.773, 7.508, 6.311], [5.548, 6.995, 7.116], [3.584, 1.217, 8.056], [1.27, 2.078, 9.037], [3.217, 6.475, 8.822], [9.931, 4.703, 10.758], [6.314, 4.545, 12.944], [3.026, 0.62, 10.539], [3.894, 10.435, 11.751], [8.829, 2.315, 9.323], [2.497, 7.604, 7.911], [10.344, 1.906, 9.827], [8.548, 8.969, 6.154], [0.393, 4.509, 6.89], [10.039, 8.092, 12.682], [6.854, 7.806, 7.628], [10.115, 5.268, 9.253], [2.828, 1.722, 9.396], [4.157, 8.886, 11.306], [9.142, 8.653, 8.724], [6.147, 5.694, 6.354], [2.276, 0.732, 5.924], [8.913, 0.657, 7.691], [8.836, 3.954, 13.629], [10.33, 0.14, 5.546], [-0.002, 3.142, 10.969], [8.212, 4.478, 7.597], [9.54, 9.194, 13.788], [4.796, 1.503, 5.774], [0.199, 5.878, 11.595], [2.027, 4.667, 6.844], [3.03, 6.658, 10.38], [8.841, 8.086, 14.858], [3.59, 3.074, 9.816], [0.05, 9.358, 9.144], [5.092, 3.626, 9.704], [3.09, 0.013, 13.09], [5.374, 0.631, 11.906], [2.044, 7.64, 12.424], [6.69, 4.342, 7.054], [7.545, 0.778, 5.43], [4.416, 7.71, 6.159], [2.776, 3.269, 6.434], [6.621, 1.344, 11.227], [5.593, 3.934, 8.197], [2.401, 5.958, 5.876], [9.656, 5.201, 7.706], [9.346, 6.672, 7.095], [7.59, 2.214, 12.269], [8.824, 0.057, 6.159], [4.872, 5.022, 12.323], [0.619, 7.478, 11.655], [0.665, 8.283, 10.223], [1.202, 10.078, 6.251], [2.55, 5.073, 8.332], [4.798, 6.534, 8.476], [8.553, 10.294, 13.194], [5.104, 4.869, 10.72], [6.364, 1.635, 6.187], [6.134, 2.539, 10.252], [6.475, 1.238, 7.769], [7.721, 3.88, 12.476], [3.366, 1.736, 6.541], [7.773, 1.135, 8.753], [0.888, 9.844, 7.842], [3.489, 7.484, 11.703], [8.456, 7.984, 7.419], [6.737, 3.186, 5.942], [3.598, 9.09, 15.844], [7.357, 0.372, 10.132], [1.851, 8.677, 5.658], [4.353, 3.307, 20.33], [4.312, 2.235, 24.04], [9.456, 2.054, 20.535], [7.844, 3.296, 20.326], [0.883, 8.47, 20.339], [2.561, 1.086, 24.464], [6.422, 7.817, 16.657], [5.885, 9.913, 20.827], [2.559, 10.152, 22.936], [6.064, 10.151, 22.934], [0.928, 7.1, 18.782], [4.312, 3.488, 22.458], [4.219, 9.822, 18.836], [6.064, 8.778, 24.404], [9.562, 8.777, 24.416], [7.823, 8.74, 22.453], [4.55, 6.599, 12.558], [2.559, 6.339, 24.465], [5.811, 10.504, 17.117], [4.312, 0.763, 22.649], [9.559, 4.897, 22.94], [7.811, 6.016, 22.645], [6.063, 1.086, 24.463], [2.581, 9.863, 20.793], [7.83, 8.417, 20.4], [4.311, 7.485, 24.036], [2.541, 5.865, 19.129], [0.803, 8.739, 22.453], [7.814, 3.49, 22.456], [9.648, 9.839, 20.779], [9.247, 9.638, 17.257], [6.158, 2.126, 20.522], [0.811, 0.766, 22.647], [2.558, 4.899, 22.943], [4.31, 6.013, 22.65], [0.732, 3.209, 20.304], [6.048, 4.645, 20.7], [6.063, 3.527, 24.411], [0.863, 4.613, 18.837], [7.814, 0.766, 22.644], [4.429, 1.932, 18.757], [2.649, 7.284, 20.591], [0.81, 3.488, 22.46], [2.557, 8.778, 24.404], [6.061, 6.338, 24.463], [7.814, 2.233, 24.038], [6.061, 4.9, 22.94], [4.052, 2.768, 16.815], [4.312, 8.738, 22.453], [3.643, 4.189, 12.969], [4.197, 7.306, 18.409], [6.042, 0.61, 19.154], [2.716, 1.173, 17.077], [9.556, 4.637, 20.738], [9.599, 7.314, 20.517], [7.813, 7.485, 24.036], [4.156, 4.551, 18.681], [9.557, 3.525, 24.414], [9.602, 0.48, 19.084], [2.429, 0.724, 19.014], [0.808, 7.486, 24.037], [2.607, 4.666, 20.788], [9.558, 6.334, 24.465], [9.562, 10.147, 22.938], [9.561, 1.082, 24.465], [0.809, 6.014, 22.649], [4.289, 8.478, 20.384], [7.986, 7.258, 18.637], [7.943, 4.541, 18.67], [9.696, 5.945, 18.973], [2.561, 3.528, 24.416], [0.81, 2.232, 24.042], [8.224, 1.693, 15.708], [2.55, 2.17, 20.45], [2.298, 0.352, 14.977], [6.061, 5.895, 18.776], [7.873, 1.899, 18.514], [2.844, 4.22, 16.22], [1.139, 2.314, 14.283], [8.402, 8.139, 16.785], [2.404, 3.718, 14.415], [0.656, 1.827, 18.771], [9.435, 1.624, 13.94], [7.72, 9.946, 19.155], [9.584, 6.646, 16.875], [1.182, 5.124, 14.359], [0.874, 9.851, 18.867], [4.848, 8.907, 17.086], [0.205, 10.105, 14.486], [9.722, 5.674, 14.811], [8.348, 4.646, 11.179], [7.826, 3.031, 16.872], [9.083, 4.202, 16.272], [3.75, 2.223, 14.952], [6.047, 7.395, 20.376], [6.017, 3.488, 16.682]]}, "notes_on_the_results": {"known_limit": "Where our DFT code holds a lanthanide's 4f shell in the core, it uses pslibrary's PAW files with an added f projector. That projector was set by agreement with VASP, so a repeat in VASP isn't wholly independent. "}, "run_times": ["melt and quench of 2 cells with the learned potential PET-MAD, 64 runs (168 atoms): 1,987 to 5,715 s each on 4 vCPUs (AMD EPYC, Intel Xeon).", "r²SCAN relaxation in our DFT code, 127 runs (168 atoms): 121 to 622 s each on 16 vCPUs (AMD EPYC, Intel Xeon).", "HSE06 single point in our DFT code, 4 runs (168 atoms): 424 to 1,151 s each on 16 vCPUs (AMD EPYC, Intel Xeon)."]}